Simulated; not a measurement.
{"formula": "BaVMo2O8", "space_group": "P-3m1", "property": "magnetic ground state among collinear orders", "method": {"name": "r²SCAN+U (U = 1 eV on V and 2.7 eV on Mo)", "program": "dft", "known_error": "On oxides and halides with a U in our tests, it told rightly whether a magnet has a net moment or is an antiferromagnet in 158 of 184, missed measured ordered moments by 0.3 μB on average, and gave an order to 10 of 11 that really have none. Its competing phases and elements may have used any of our builds. Put on one zero, their energies agreed within 0.13 meV per atom in nine of ten, but about one magnetic run in fifty ended in another state."}, "notes": ["The moments are spins alone, and a site's is that within a sphere whose radius is about 0.4 of its atom's shortest bond.", "In our tests on oxides, the gap in r²SCAN with a U missed measured ones by 0.5 eV on average, and was about as often too wide as too narrow."], "caution": "Some of these results are doubtful; see the notes after them.", "values": {"magnetic_order": "ferromagnetic", "kind_of_order_is_decided_in_this_method": false, "net_moment_μB_per_formula_unit": 3.0, "magnetisation_T": 0.17, "site_moments_μB": {"V": 2.01, "Mo": 0.11}, "list_of_orders": [{"order": "spins opposed in none of the V–V pairs at 5.74 Å and all at 7.10 Å", "energy_meV_per_magnetic_atom": -0.2}, {"order": "parallel spins", "energy_meV_per_magnetic_atom": 0}, {"order": "spins opposed in 1/3 of the V–V pairs at 5.74 Å and all at 7.10 Å", "energy_meV_per_magnetic_atom": 1.9}, {"order": "spins opposed in 2/3 of the V–V pairs at 5.74 Å and all at 7.10 Å", "energy_meV_per_magnetic_atom": 3.8}]}, "structure": {"cell": {"a": 5.741, "c": 7.104}, "sites": [["Ba", "1a", 0, 0, 0], ["V", "1b", 0, 0, 0.5], ["Mo", "2d", "1/3", "2/3", 0.2471], ["O", "2d", "1/3", "2/3", 0], ["O", "6i", 0.1626, 0.8374, 0.3218]], "relaxed_in": "r²SCAN+U (U = 1 eV on V and 2.7 eV on Mo)", "starting_structure": "a calculated one from the Alexandria database"}, "ground_state": {"method": "r²SCAN+U", "program": "dft", "energy_above_hull_meV_per_atom": 93}, "notes_on_the_results": {"notes": ["By their coarse meshes of k-points, the list's energies can be several meV off.", "The magnetic order is undecided, since the lowest states are too close to rank with confidence. One of them has opposed spins and no net moment, and the values are for another.", "No state is clearly lower than this one, of those found from six collinear starts. The list's distances and energies, per V, are from rougher runs with fewer k-points, on the structure relaxed from parallel spins. With the full k-points, and relaxed only where that promised a gain, the best other state lies 0.2 meV per V lower. That is so slight that parallel spins are shown by convention. The gap depends on the order: in r²SCAN+U and on the same k-points, another state, with opposed spins and no net moment, has a gap that is 0.12 eV wider. In the rougher runs, an opposed order at +1.9 meV per V has a gap in r²SCAN+U that is 0.18 eV wider than parallel spins'. The list leaves out further states, from +4.2 up."]}}